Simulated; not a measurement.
{"formula": "InCl", "space_group": "P2_13", "property": "relaxed structure and ground state", "method": {"name": "rev-vdW-DF2", "program": "VASP 6.6.1", "in_general": "The crystal is relaxed with density functional theory in VASP, a plane-wave PAW code, using rev-vdW-DF2, a nonlocal van der Waals functional, with spin. DFT starts from a learned potential's guess (PET-MAD or PET-OMat) where that lies near the starting structure, and from the starting structure too where the guess goes far. A few collinear magnetic orders are tried wherever a moment survives, and the relaxation keeps the starting symmetry unless such an order lowers it. All this is at 0 K, for perfectly ordered crystals, without zero-point energy, spin–orbit coupling or a Hubbard U. VASP gives the energies, forces and stresses, and our own optimiser moves the atoms and the cell, with the stress corrected for the finite cutoff."}, "values": {"volume_Å3_per_atom": 29.09, "density_g_per_cm3": 4.29, "formation_energy_eV_per_atom": -0.972, "band_gap_eV": 2.1, "least_direct_gap_eV": 2.1, "magnetic_order": "none"}, "structure": {"cell": {"a": 12.303}, "sites": [["In", "4a", 0.0314, 0.0314, 0.0314], ["In", "4a", 0.4671, 0.4671, 0.4671], ["In", "12b", 0.0303, 0.7525, 0.7795], ["In", "12b", 0.0292, 0.7486, 0.2809], ["Cl", "4a", 0.2072, 0.2072, 0.2072], ["Cl", "4a", 0.7977, 0.7977, 0.7977], ["Cl", "12b", -0.0002, 0.2991, 0.9494], ["Cl", "12b", 0.0092, 0.2995, 0.4458]], "relaxed_in": "rev-vdW-DF2", "starting_structure": "a measured one from the Crystallography Open Database", "before_relaxation": {"space_group": "P2_13", "cell": {"a": 12.368}, "sites": [["In", "4a", 0.032, 0.032, 0.032], ["In", "4a", 0.469, 0.469, 0.469], ["In", "12b", 0.028, 0.752, 0.778], ["In", "12b", 0.0292, 0.7487, 0.2788], ["Cl", "4a", 0.2029, 0.2029, 0.2029], ["Cl", "4a", 0.7983, 0.7983, 0.7983], ["Cl", "12b", 0.004, 0.304, 0.9472], ["Cl", "12b", 0.0097, 0.3025, 0.45]]}}, "measured": ["Measured at an unlisted temperature: a = 12.368 Å (Acta Crystallographica 20, 905, 1966; COD 2310999). The relaxed volume is 1.6% smaller. In the measured cell, the relaxed fractional coordinates put every atom within 0.10 Å of its measured place."], "notes_on_the_results": {"notes": ["Relaxed InCl: space group P2_13, 64 atoms in the primitive cell, 29.09 Å³ per atom, 4.29 g/cm³", "Neighbours: In1, In2 and In3 have 6 Cl (3 at 2.90 to 2.96 and 3 at 3.39 to 3.52 Å) and 3 In at 3.55 to 3.62 Å [more Cl from 3.75 Å]. In4 has 6 Cl at 2.90 to 3.49 Å and 3 In (1 at 3.61 and 2 at 3.62 Å). Cl1 has 6 In (3 at 2.96 and 3 at 3.39 Å). Cl2 and Cl4 have 6 In (3 at 2.90 to 2.96 and 3 at 3.46 to 3.52 Å). Cl3 has 6 In at 2.90 to 3.47 Å.", "Formation energy: −0.972 eV per atom, from tetragonal In (space group I4/mmm) and Cl₂ molecules.", "Magnetism: no moments survive from a start with parallel spins.", "Band gap (rev-vdW-DF2): 2.10 eV, direct, at a point near k = (0.19, 0, 0.14). Here k is in the reciprocal axes of the conventional cell."]}, "run_times": {"this_calculation": ["The learned potential PET-MAD, first guess at the structure, which DFT may not use (64 atoms): 14 s on 4 vCPUs (AMD EPYC).", "VASP, rev-vdW-DF2 single point (64 atoms, 4 k-points, spin-polarised, light settings): 11 min on 32 vCPUs (AMD EPYC).", "The learned potential PET-OMat, finite-difference Hessian to precondition DFT's relaxation, 2 runs (64 atoms): 13 to 14 s each on 4 vCPUs (AMD EPYC).", "VASP, rev-vdW-DF2 relaxation, 2 runs (64 atoms): 53 min (3×3×3 k-mesh, 3 steps) and 55 min (4 k-points, 5 steps) on 32 vCPUs (AMD EPYC).", "VASP, rev-vdW-DF2 single point with band energies (64 atoms, 2×2×2 k-mesh, bands at 37 k-points): 2.4 h on 32 vCPUs (AMD EPYC).", "Together these used 140 vCPU-hours."]}}